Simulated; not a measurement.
{"formula": "NaYbP2S6", "space_group": "P-1", "property": "band gap", "method": {"name": "HSE06, without phonons or spin–orbit coupling", "program": "dft", "known_error": "We have no test on such magnets, and in our tests on 44 magnetic insulators of 3d metals HSE06 missed the measured gap by 0.7 eV on average."}, "notes": ["The least direct gap is taken within one spin.", "HSE06 with spin–orbit coupling isn't set up here for magnets.", "Spin–orbit coupling, which is left out, splits a partly filled f shell, and may change this gap markedly.", "Coordinates of k are in the reciprocal axes of the conventional cell.", "The remaining notes are on the crystal's structure and ground state.", "r²SCAN binds trivalent Yb too weakly, by about 0.6 eV for each Yb atom beyond its usual error, and divalent YbCl₂ by 0.4, in our tests against measurement. It also puts Yb's filled 4f levels too high, which narrows the gap of a compound of divalent Yb or closes it.", "r²SCAN can give a metal moments that are too large, or that the real one lacks, and can choose the wrong order."], "caution": "The crystal's structure or ground state is in some doubt; see the notes after the results.", "values": {"band_gap_eV": 1.41, "gap_type": "indirect, but nearly direct", "valence_top_at": "zone-boundary point k = (0.5, 0.5, 0)", "conduction_bottom_at": "zone-boundary point k = (0.5, 0, 0)", "least_direct_gap_eV": 1.43, "least_direct_gap_at": "zone-boundary point k = (0.5, 0.5, 0)", "band_gap_with_spin_orbit_eV": null, "sizes_of_the_largest_moments_within_atomic_spheres_μB": {"Yb": 0.97}}, "structure": {"cell": {"a": 6.935, "b": 7.127, "c": 9.165, "alpha": 86.99, "beta": 87.95, "gamma": 88.47}, "sites": [["Na", "2i", 0.0333, 0.1053, 0.2174], ["Yb", "2i", 0.4785, 0.6182, 0.2474], ["P", "2i", 0.1501, 0.5366, 0.5281], ["P", "2i", 0.4343, 0.8907, 0.9355], ["S", "2i", 0.1497, 0.533, 0.7482], ["S", "2i", 0.2062, 0.7958, 0.0605], ["S", "2i", 0.2012, 0.7886, 0.427], ["S", "2i", 0.33, 0.3355, 0.4476], ["S", "2i", 0.3572, 0.3161, 0.0636], ["S", "2i", 0.3686, 0.0192, 0.7426]], "relaxed_in": "r²SCAN", "starting_structure": "a measured one from the Crystallography Open Database"}, "ground_state": {"method": "r²SCAN", "program": "dft", "energy_above_hull_meV_per_atom": 0, "band_gap_eV": 0.0, "band_gap_with_spin_orbit_eV": 0.0, "magnetic_order": "ferromagnetic", "kind_of_order_is_decided_in_this_method": false}, "notes_on_the_results": {"notes": ["Both edges belong to the minority spin.", "The structure was relaxed as a metal's, since r²SCAN leaves it no gap.", "The remaining notes are on the crystal's structure and ground state.", "Learned potentials relaxed some other structures of this formula and put them higher, and DFT didn't calculate them, so one may still be lower.", "The magnetic order is undecided, since the lowest states are too close to rank with confidence.", "With an open 4f shell on Yb, the crystal may really have a gap: in our tests r²SCAN left none in NaYbS₂, to which HSE06 gave 2.2 eV."]}, "run_times": {"this_property": ["HSE06 single point with band energies, 2 runs (20 atoms, 32 k-points, bands at 7 k-points, spin-polarised): 29 to 36 min each on 32 vCPUs (Intel Xeon)."]}}